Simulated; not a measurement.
{"formula": "Ba2CaSn6", "space_group": "P-3m1", "property": "Bader charges", "method": {"name": "r²SCAN, with Bader's analysis of the density", "program": "our DFT code", "known_error": "In our tests on over 100 crystals, our DFT code's and VASP's mean charges of an element differed by 0.01 e in the median, and by about 0.3 e at most, in perchlorates, where our DFT code's match a calculation with all the electrons."}, "notes": ["A Bader charge is not an oxidation state: in a salt it's usually smaller, and in an alloy it also counts how the atoms share the space.", "Our own script averages the atoms' charges, and gives any maximum of the density on a bond between two like atoms of a non-metal or metalloid to those atoms.", "Electrons between the atoms, as in an electride, count as an atom's unless the density has a maximum there.", "The values leave out spin–orbit coupling."], "values": {"mean_charges_e": {"Ba": 1.21, "Ca": 1.34, "Sn": -0.63}, "mean_basin_volumes_Å3": {"Ba": 30.0, "Ca": 16.0, "Sn": 35.7}}, "structure": {"cell": {"a": 7.176, "c": 6.512}, "sites": [["Ba", "2d", "1/3", "2/3", 0.1613], ["Ca", "1a", 0, 0, 0], ["Sn", "6i", 0.1866, 0.8134, 0.6503]], "relaxed_in": "r²SCAN", "starting_structure": "a calculated one from the Alexandria database"}, "ground_state": {"method": "r²SCAN", "program": "our DFT code", "energy_above_hull_meV_per_atom": 106, "magnetic_order": "none"}, "run_times": {"this_property": ["Our DFT code, r²SCAN single point with Bader charges (9 atoms, 384 k-points): 28 s on 4 vCPUs (AMD EPYC)."]}}